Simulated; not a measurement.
{"formula": "CrIr3", "space_group": "Pmmn", "property": "orbital make-up of the electronic states", "method": {"name": "r²SCAN, with Löwdin's projections of the states", "program": "our DFT code", "known_error": "In our tests on 61 crystals, our DFT code and VASP agreed within 0.05 eV on a centre and 1 point on a share nine times in ten, but another choice of orbitals often changes a share by 10 to 60% of itself, and typically moves a centre by 0.1 eV, or by 0.3 for an early metal's d and 0.7 for a metal's p."}, "notes": ["Our DFT code projects the states on free atoms' orbitals, made orthogonal by Löwdin's method, and our own script averages over energy, so counts and shares are approximate.", "A shell's centre is the mean energy of the middle 80% of its filled states, over all its element's atoms, and its marks are the means around their 10% and 90% points. Its count includes its share of the bonds, so a formally empty shell has one too.", "Energies are from the Fermi level, and states are counted down to −12 eV, or −17 for Cr 3d. A shell may have gaps between its marks, so its centre is a mean and needn't be a level. Weight in a distant band can pull a mark far out, and the centre too.", "Densities of states are of both spins, and are converged to about 5%, except beside narrow peaks and in dips. Those at the Fermi level are averaged over about 0.1 eV, so beside a steep edge they take in its tail.", "The rest of the states lies in shells that aren't named, such as most elements' outer s, or in no orbital, as between the atoms. Most metals' empty p shells aren't projected on, so their neighbours' counts and shares take in part of that weight.", "These states are calculated without spin–orbit coupling, which would split Ir 5d.", "The remaining notes are on the crystal's structure and ground state.", "r²SCAN puts the magnetic metals Cr, Fe and Co too low in energy beside many of their compounds, so one that has been made can seem unstable, most of all where that element is among its competing phases.", "r²SCAN can give a metal moments that are too large, or that the real one lacks, and can choose the wrong order."], "values": {"filled_shells": {"Cr 3d": {"electrons_per_atom": 5.0, "centre_eV": -2.45, "lower_mark_eV": -5.9, "upper_mark_eV": -0.5}, "Ir 5d": {"electrons_per_atom": 7.8, "centre_eV": -3.98, "lower_mark_eV": -6.6, "upper_mark_eV": -1.1}}, "states_at_the_fermi_level_per_eV_per_atom": 0.89, "mean_states_per_eV_per_atom_in_ranges_from_the_fermi_level": {"−1.5 to 0 eV": 0.89, "−0.3 to 0 eV": 0.76, "0 to 0.3 eV": 0.83, "0 to 1.5 eV": 0.98}, "shares_at_the_fermi_level_percent": {"Ir 5d": 65, "Cr 3d": 29, "the rest": 7}, "states_at_the_fermi_level_per_eV_per_atom_of_its_element": {"Cr 3d": 1.02, "Ir 5d": 0.77}}, "structure": {"origin_choice": 2, "cell": {"a": 4.32, "b": 5.419, "c": 4.696}, "sites": [["Cr", "2a", 0.25, 0.25, 0.1665], ["Ir", "2b", 0.25, 0.75, 0.164], ["Ir", "4e", 0.25, 0.0012, 0.6687]], "relaxed_in": "r²SCAN", "starting_structure": "a calculated one from the Alexandria database"}, "ground_state": {"method": "r²SCAN", "program": "our DFT code", "energy_above_hull_meV_per_atom": 66, "magnetic_order": "antiferromagnetic"}, "notes_on_the_results": {"notes": ["Within 1.5 eV of the Fermi level the density of states, per eV and atom and averaged over about 0.1 eV, is highest (1.39) at +1.00 eV. It stays above half of that from −0.33 to +1.28 eV. Within 1.5 eV of the Fermi level it is lowest (0.62) at −0.60 eV.", "The remaining notes are on the crystal's structure and ground state.", "The crystal lies 66 meV per atom above another structure of this formula, one from the Materials Project in space group Pm-3m."]}, "run_times": {"this_property": ["Our DFT code, r²SCAN single point with density of states (16 atoms, 224 k-points, 1,260-point k-mesh for the density of states, spin-polarised): 54 s on 16 vCPUs (AMD EPYC)."]}}